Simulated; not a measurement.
{"formula": "Y5AlTe4", "space_group": "I4/m", "property": "surface energy and work function", "of": {"face": "(1 0 0)", "terminations": ["half a plane of YTe, with YAl at 0.92 Å beneath it as cut", "half a plane of YTe, with Te at 0.98 Å beneath it as cut"]}, "method": {"name": "r²SCAN+rVV10 on a slab", "program": "dft", "known_error": "In our r²SCAN tests, work functions were 0.2 eV too low on average and up to 0.7 (37 faces of 16 crystals), and five elements' mean surface energies within 21% of measurement; compounds' are untested."}, "notes": ["The surface stress is rough: in our test on one face of a metal, it went from 0.8 to 1.9 N/m with the mesh and the thickness.", "The cut leaves half of one plane on each side, and a face that ends in a whole plane can have very different values.", "The cut breaks 10.9 Y–Te (3.08 to 3.18 Å) and 2.5 Y–Al (2.90 Å) bonds per nm², for the two new faces together.", "The slab's two sides differ, so its energy and stress are their means, and any pair of numbers is in the order of the terminations.", "The slab is bare and stoichiometric. A learned potential (PET-OMat) chose its cut and starting positions, from which r²SCAN+rVV10 relaxed it, with its middle held. A reconstruction may have been missed, and no other thickness was tried.", "The values leave out spin–orbit coupling."], "values": {"mean_surface_energy_J_per_m2": 0.9, "work_function_eV": [3.51, 2.97], "mean_tensile_surface_stress_averaged_over_directions_N_per_m": 0.9, "outer_atoms_move_out_from_slab_middle_A": [{"Y": -0.21, "Te": 0.11}, {"Y": -0.41, "Te": 0.12}]}, "structure": {"cell": {"a": 9.716, "c": 6.112}, "sites": [["Y", "2a", 0, 0, 0], ["Y", "8h", 0.2172, 0.4039, 0], ["Al", "2b", 0, 0, 0.5], ["Te", "8h", 0.0941, 0.696, 0]], "relaxed_in": "r²SCAN+rVV10", "starting_structure": "a calculated one from the Alexandria database", "slab": {"atoms": 60, "thickness_A": 14.6, "surface_cell": {"a": 6.11, "b": 19.43, "gamma": 90.0}}}, "ground_state": {"method": "r²SCAN+rVV10", "program": "dft", "energy_above_hull_meV_per_atom": 13, "magnetic_order": "none"}, "notes_on_the_results": {"notes": ["Another cut of this face gives 0.84 J/m², as the mean of its two sides."]}, "run_times": {"this_property": ["The learned potential PET-OMat, first guess at the structure, which DFT may not use (10 atoms): 9 s on 4 vCPUs (AMD EPYC).", "The learned potential PET-OMat, screening and relaxations of candidate slabs, 3 runs (at most 112 atoms): from 25 s (1 face) to 3.2 min (14 faces) on 16 vCPUs, summing to 5.1 min.", "r²SCAN+rVV10 relaxation in a fixed cell, 4 runs (cell with vacuum): from 24 s (20 atoms, 36 k-points, 4 steps) to 2.1 min (60 atoms, 12 k-points, 5 steps) on 16 vCPUs, summing to 4.7 min.", "r²SCAN+rVV10 single point, 8 runs: from 17 s (20 atoms, 81 k-points, cell with vacuum) to 1.9 min (60 atoms, 27 k-points, cell with vacuum) on 16 vCPUs (AMD EPYC), summing to 6.1 min.", "Together these used 4.3 vCPU-hours.", "These runs were for 4 cuts of its faces together."]}}